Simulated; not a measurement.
{"property": "core-level binding energies and their shifts (XPS)", "surface": "bare β-Si₃N₄(0001)", "species": "Cl2 (chlorine), adsorbed whole. 1 of its Cl is bonded to 1 Si of the surface.", "structure_from": "r²SCAN+rVV10 in our DFT code relaxed it, after a search with a learned potential. It's the lowest structure found in which the adsorbate stays whole, but the search also met a lower product of a reaction. In that functional it lies at -1.23 eV from the clean slab and the free adsorbate.", "series": ["Core levels after adsorption of chlorinating gases on bare β-Si₃N₄(0001), changing the gas", "Core levels after adsorption of Cl2 on β-Si₃N₄(0001), changing how the surface is ended"], "slab": "The slab was cut from the bulk crystal, with five atomic planes. Its lowest layers are held at the bulk's places, and their cut bonds are capped with H. Its top was annealed with the learned potential PET-MAD-S 1.6, and r²SCAN+rVV10 then chose among several forms. Here its cell has 45 Si, 60 N, 18 H and 2 Cl in all, on 1.50 nm², which makes 0.67 of the added species per nm². This is the cleaved face, whose threefold Si and twofold N atoms have states in the gap. The crystal's own narrow channels run straight through the slab, to its held back. The clean face is metastable, as a rearranged form of a slab of 123 atoms lies about 1.5 eV lower in r²SCAN+rVV10.", "definition": "A binding energy is the energy that takes one electron out of that atom's core shell, with the other electrons relaxed and the nuclei held, as in the main line of an X-ray photoelectron spectrum (XPS). It counts from the clean face's vacuum level, with the substrate's own lines held where they are on the clean face, as spectra are aligned in practice. A measured spectrum counts from the sample's Fermi level, and so lies several eV lower, so it's the distances between the lines here, the substrate's included, that compare with one. A shift is this line less the other, so that a positive one is a higher binding energy. Its initial-state part is the change in the depth of the shell's Kohn–Sham level without a hole, and its final-state part is the rest, which is negative where the hole is better screened. Satellites, multiplets and vibrations are left out.", "method": "Plane-wave PAW DFT in VASP 6.6.1, in r²SCAN, HSE06 and PBEsol, all on that one structure, with a cutoff of 450 eV, real-space projectors, Gaussian smearing of 0.05 eV, the Γ point, and the Coulomb kernel cut off across the vacuum. The PAW files are Si_GW, N_GW, H and Cl_GW. Each energy is the difference of two self-consistent total energies, with and without the hole (ΔSCF). The hole is spherical and has no spin, and the rest of the core is frozen. The runs have no spin. The electron leaves the slab. Our own classical correction turns the thin slab, with a hole in every cell, into a thick solid with one hole. It treats the hole as a charge in a layered dielectric (after Komsa and Pasquarello, Phys. Rev. Lett. 110, 095505, 2013), whose permittivity is the slab's own answer to a field in r²SCAN. With a hole the bands' fillings are held, with few or no empty bands, so VASP's warnings of too few bands and of their order are expected. The energy is minimised until a step gains under 3 meV, or for at most 16 steps (twice, if those still gain over 30), in PBEsol from the ground state's orbitals, and then in each other functional from the last one's. That aims at the state which grows out of the ground state, though where the hole pulls an empty level down, electrons can drift into it. Charges are Bader's, from critic2, and count the hole's own. They're only a rough guide to a shift, since a hole makes its atom's basin swell, and the border between two atoms of one element moves easily. So a species' gain of Bader electrons overstates what the hole draws from the slab, most of all where its atom is bonded to the surface. A bond here is a distance within about 0.4 Å of the sum of two covalent radii.", "scale": "The calculation gives only differences, so each functional is made to match one measured line of each element, which no shift depends on: Cl 2p3/2 at 207.39 eV in HCl gas (as given by Beach, 1985); Si 2p3/2 at 107.1 eV in SiH4 gas (our estimate from the 107.3 eV that Ozaki et al., 2016 give for Si 2p, which we take for the doublet's centre); N 1s at 405.52 eV in NH3 gas (as given by Jana and Herbert, 2023).", "known_errors": "Our lab check was on OH, water and small molecules on oxides, half of them on TiO₂. r²SCAN missed 14 measured shifts between two lines of one element in one sample by 0.30 eV on average, or 11% of their mean size (HSE06 by 0.31 eV and PBEsol by 0.29 eV), and by 1.1 at most, and had the right sign in 14 of the 14 of 0.2 eV or more. It missed 4 distances between lines of unlike elements by 0.34 eV on average, or 0.16% (HSE06 by 0.26 eV and PBEsol by 0.53 eV), and by 0.5 at most. That met our own marks. It had no case like this one, with such a species on this sort of substrate, so these values' errors may be larger. On the molecules by which we chose the PAW files, r²SCAN's shifts differed on average from those of all-electron PySCF, whose whole core relaxes, by 0.09 eV for Cl (3%; 7 molecules; 0.03 eV in the final-state part alone), 0.18 eV for Si (7%; 6 molecules; 0.11 eV in the final-state part alone) and 0.04 eV for N (1%; 8 molecules; 0.02 eV in the final-state part alone). In tests on a few insulators and semiconductors, a line moved by 0.03 eV on average and 0.16 at most with the holes twice as far apart, at the same coverage (21 holes, in PBEsol); by 0.03 eV on average and 0.10 at most with a thicker slab (9 holes, in PBEsol); by 0.01 eV on average and 0.08 at most with a finer k-mesh (15 holes, in PBEsol); by 0.03 eV on average and 0.13 at most with a cutoff of 600 eV and exact projectors (9 holes, in r²SCAN). Between our thin slabs of one compound, the distance of the substrate's own lines from each other varies by up to about 0.4 eV (0.7 in SrTiO₃). No shift of a surface species from a free molecule was checked against measurements, and such a one also has the error of the face's vacuum level. The lines are for this coverage, and include the field of the species in the other cells. In three PBEsol tests outside metals, a quarter of the coverage moved a line by 0.14 to 0.37 eV, or 14 to 27% of the species' change to the vacuum level. A line also depends on its structure: bonds 0.02 Å shorter moved one molecule's Hf 4f by 0.22 eV.", "substrate": {"about": "Its own lines are of a hole on one atom near the clean slab's middle, which is only 3 Å under its outermost atoms, moved by their initial-state shifts to the mean of that element's atoms there.", "binding_energy_eV": {"Si 2p3/2": {"r²SCAN": 106.81, "HSE06": 106.81, "PBEsol": 106.73}, "N 1s": {"r²SCAN": 402.64, "HSE06": 402.66, "PBEsol": 402.81}}, "standard_deviation_of_those_atoms'_levels_in_r²SCAN_eV": {"Si": 0.15, "N": 0.25}, "electronic_permittivity_in_the_slab's_middle_in_r²SCAN": 4.3, "change_of_the_vacuum_level_from_the_clean_face's_in_r²SCAN_eV": 0.01}, "lines": [{"line": "Cl 2p3/2", "atom": "Cl1", "which_is": "Cl in Cl2, bonded to Cl, and to Si of the surface", "atoms_like_it_with_itself": 1, "bond_lengths_ang": {"Cl": [2.14], "surface Si": [2.33]}, "height_over_the_clean_face's_outermost_heavy_atom_ang": 1.3, "rerun": "So r²SCAN and HSE06 were run again from r²SCAN's own ground state, which stops sooner, with less of that transfer, and those are the values here. Where a transfer is real, the first value may be the better one. PBEsol's correction for the images takes the new dipole too. At first r²SCAN gave 206.31 eV.", "doubt": "Its energy was slow to settle, probably as electrons drifted into a level that the hole pulls down. So every functional's value may include some or all of that transfer, and a measured line may be split, or lie higher. ", "binding_energy_eV": {"r²SCAN": 206.65, "HSE06": 206.84, "PBEsol": 206.55}, "shifts": [{"from": "free Cl2's Cl bonded to Cl", "eV": {"r²SCAN": -1.27, "HSE06": -1.05, "PBEsol": -1.36}, "initial-state_part_in_r²SCAN_eV": 1.43, "final-state_part_in_r²SCAN_eV": -2.7}], "in_r²SCAN": {"bader_charge_without_and_with_the_hole_e": [-0.08, 0.24], "species'_gain_of_bader_electrons_with_the_hole": 0.52, "correction_for_the_hole's_images_already_included_eV": 1.96}}, {"line": "Cl 2p3/2", "atom": "Cl2", "which_is": "Cl in Cl2, bonded to Cl", "atoms_like_it_with_itself": 1, "bond_lengths_ang": {"Cl": [2.14]}, "height_over_the_clean_face's_outermost_heavy_atom_ang": 2.9, "rerun": "So r²SCAN and HSE06 were run again from r²SCAN's own ground state, which stops sooner, with less of that transfer, and those are the values here. Where a transfer is real, the first value may be the better one. PBEsol's correction for the images takes the new dipole too. At first r²SCAN gave 204.07 eV.", "doubt": "Its energy was slow to settle, probably as electrons drifted into a level that the hole pulls down. So every functional's value may include some or all of that transfer, and a measured line may be split, or lie higher. ", "binding_energy_eV": {"r²SCAN": 204.39, "HSE06": 204.47, "PBEsol": 204.39}, "shifts": [{"from": "free Cl2's Cl bonded to Cl", "eV": {"r²SCAN": -3.53, "HSE06": -3.43, "PBEsol": -3.52}, "initial-state_part_in_r²SCAN_eV": -0.71, "final-state_part_in_r²SCAN_eV": -2.82}], "in_r²SCAN": {"bader_charge_without_and_with_the_hole_e": [-0.16, 0.25], "species'_gain_of_bader_electrons_with_the_hole": 0.55, "correction_for_the_hole's_images_already_included_eV": 2.07}}, {"line": "Si 2p3/2", "atom": "Si3", "which_is": "surface Si bonded to 3 N, and to Cl of the species", "atoms_like_it_with_itself": 1, "bond_lengths_ang": {"N": [1.61, 1.73, 1.78], "species Cl": [2.33]}, "height_over_the_clean_face's_outermost_heavy_atom_ang": -0.3, "binding_energy_eV": {"r²SCAN": 107.1, "HSE06": 107.22, "PBEsol": 106.99}, "shifts": [{"from": "the substrate's own line", "eV": {"r²SCAN": 0.29, "HSE06": 0.41, "PBEsol": 0.27}, "initial-state_part_in_r²SCAN_eV": 0.39, "final-state_part_in_r²SCAN_eV": -0.1}], "in_r²SCAN": {"bader_charge_without_and_with_the_hole_e": [2.97, 2.75], "correction_for_the_hole's_images_already_included_eV": 1.86}}], "agreement_of_the_functionals": {"shifts_whose_sign_they_agree_on": 3, "shifts_whose_sign_they_disagree_on": 0, "their_mean_span": "0.18 eV, or 11% of the shifts' mean size"}, "clean_face's_top_atoms'_binding_energies_in_r²SCAN_eV": ["Si bonded to 3 N, 0.5 Å deep: 107.24", "Si bonded to 4 N, 1.6 Å deep: 106.64"], "structure": {"about": "In Å, with z along the outward normal. The atoms with lines are numbered, and the rest of the species and the slab's nearest atoms follow.", "cell_ang": [[13.158, 0.0, 0.0], [-6.579, 11.395, 0.0], [0.0, 0.0, 21.0]], "atoms": ["Cl1 0.00 0.00 0.00", "Cl2 -1.23 -0.83 1.55", "Si3 -0.95 -1.37 -1.62", "N -0.27 -2.82 -1.53", "N -0.61 -0.41 -3.02", "N -2.71 -1.41 -1.32", "N 1.36 0.89 -1.55", "Si 0.12 -3.65 -2.92", "Si -1.03 -1.26 -4.47", "Si -3.55 0.03 -1.77", "Si -3.57 -2.83 -1.78", "Si 0.42 0.97 -2.98", "N -0.30 -2.82 -4.45", "N -2.79 1.42 -1.52", "N -2.76 -1.43 -4.45", "N -2.92 -3.79 -3.02", "Si 2.98 0.91 -1.77"]}, "run_times": ["the ground state of a slab in VASP, in PBEsol and then r²SCAN and then HSE06, with its answer to a field (125 atoms): 928 s on 16 vCPUs (AMD EPYC).", "a core hole of a slab in VASP, in PBEsol and then r²SCAN and then HSE06, 3 runs (125 atoms): 722 to 1,021 s each on 16 vCPUs (AMD EPYC).", "a core hole of a slab in VASP, in r²SCAN and then HSE06, 2 runs (125 atoms): 857 to 1,076 s each on 16 vCPUs (AMD EPYC, Intel Xeon)."]}